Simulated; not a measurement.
{"formula": "C13H12AlCl3N2", "space_group": "P-1", "property": "electric field gradients and quadrupole couplings", "method": {"name": "r²SCAN+rVV10", "program": "dft", "known_error": "In our tests on 74 crystals, 83 quadrupole couplings of various elements lay typically 10% from the measured ones, and within 25% four times in five, though small ones can be far off."}, "notes": ["The gradients are for atoms at rest. Vzz is the tensor's principal value of largest size. A coupling is the size of eQVzz/h, for the isotope's tabulated quadrupole moment Q (Stone, IAEA, INDC(NDS)-0833, 2021). A site's number counts its element's sites in the structure's order.", "Our tests had no ²H, and no ¹⁴N in a molecule. Where water or a CH₃, NH₃ or NH₄ group turns, a measured coupling is an average, and can be far smaller.", "The remaining notes are on the crystal's structure and ground state.", "In a crystal of molecules, the gap in r²SCAN+rVV10 was typically 35 to 45% narrower than by G₀W₀ in our tests."], "caution": "Some of these results are doubtful; see the notes after them.", "values": {"sites": {"N1": {"Vzz_1e21_V_per_m2": -7.37, "asymmetry": 0.3, "isotope": "14N", "quadrupole_coupling_size_MHz": 3.64, "highest_NQR_line_MHz": 3.01}, "N2": {"Vzz_1e21_V_per_m2": 4.78, "asymmetry": 0.47, "isotope": "14N", "quadrupole_coupling_size_MHz": 2.36, "highest_NQR_line_MHz": 2.05}, "H1": {"Vzz_1e21_V_per_m2": 2.9, "asymmetry": 0.07, "isotope": "2H", "quadrupole_coupling_size_MHz": 0.2, "highest_NQR_line_MHz": 0.154}, "H2": {"Vzz_1e21_V_per_m2": 2.83, "asymmetry": 0.05, "isotope": "2H", "quadrupole_coupling_size_MHz": 0.196, "highest_NQR_line_MHz": 0.149}, "H3": {"Vzz_1e21_V_per_m2": 2.78, "asymmetry": 0.06, "isotope": "2H", "quadrupole_coupling_size_MHz": 0.192, "highest_NQR_line_MHz": 0.147}, "H4": {"Vzz_1e21_V_per_m2": 3.32, "asymmetry": 0.19, "isotope": "2H", "quadrupole_coupling_size_MHz": 0.229, "highest_NQR_line_MHz": 0.183}, "H5": {"Vzz_1e21_V_per_m2": 2.86, "asymmetry": 0.07, "isotope": "2H", "quadrupole_coupling_size_MHz": 0.198, "highest_NQR_line_MHz": 0.152}, "H6": {"Vzz_1e21_V_per_m2": 2.88, "asymmetry": 0.06, "isotope": "2H", "quadrupole_coupling_size_MHz": 0.199, "highest_NQR_line_MHz": 0.152}, "H7": {"Vzz_1e21_V_per_m2": 2.78, "asymmetry": 0.06, "isotope": "2H", "quadrupole_coupling_size_MHz": 0.192, "highest_NQR_line_MHz": 0.147}, "H8": {"Vzz_1e21_V_per_m2": 3.29, "asymmetry": 0.15, "isotope": "2H", "quadrupole_coupling_size_MHz": 0.227, "highest_NQR_line_MHz": 0.179}, "H9": {"Vzz_1e21_V_per_m2": 2.87, "asymmetry": 0.05, "isotope": "2H", "quadrupole_coupling_size_MHz": 0.198, "highest_NQR_line_MHz": 0.151}, "H10": {"Vzz_1e21_V_per_m2": 2.85, "asymmetry": 0.06, "isotope": "2H", "quadrupole_coupling_size_MHz": 0.197, "highest_NQR_line_MHz": 0.15}, "H11": {"Vzz_1e21_V_per_m2": 2.82, "asymmetry": 0.05, "isotope": "2H", "quadrupole_coupling_size_MHz": 0.195, "highest_NQR_line_MHz": 0.148}, "H12": {"Vzz_1e21_V_per_m2": 2.87, "asymmetry": 0.06, "isotope": "2H", "quadrupole_coupling_size_MHz": 0.198, "highest_NQR_line_MHz": 0.151}, "Al": {"Vzz_1e21_V_per_m2": -1.23, "asymmetry": 0.81, "isotope": "27Al", "quadrupole_coupling_size_MHz": 4.35, "highest_NQR_line_MHz": 1.19}, "C1": {"Vzz_1e21_V_per_m2": 3.14, "asymmetry": 0.19}, "C2": {"Vzz_1e21_V_per_m2": -1.85, "asymmetry": 0.96}, "C3": {"Vzz_1e21_V_per_m2": 3.34, "asymmetry": 0.64}, "C4": {"Vzz_1e21_V_per_m2": -2.97, "asymmetry": 0.39}, "C5": {"Vzz_1e21_V_per_m2": 2.6, "asymmetry": 0.25}, "C6": {"Vzz_1e21_V_per_m2": 3.25, "asymmetry": 0.03}, "C7": {"Vzz_1e21_V_per_m2": 2.62, "asymmetry": 0.27}, "C8": {"Vzz_1e21_V_per_m2": 3.06, "asymmetry": 0.11}, "C9": {"Vzz_1e21_V_per_m2": 3.16, "asymmetry": 0.19}, "C10": {"Vzz_1e21_V_per_m2": 3.19, "asymmetry": 0.06}, "C11": {"Vzz_1e21_V_per_m2": 3.08, "asymmetry": 0.04}, "C12": {"Vzz_1e21_V_per_m2": 3.61, "asymmetry": 0.01}, "C13": {"Vzz_1e21_V_per_m2": 3.22, "asymmetry": 0.05}, "Cl1": {"Vzz_1e21_V_per_m2": 11.3, "asymmetry": 0.02, "Vzz_axis": "towards a neighbouring Al", "isotope": "35Cl", "quadrupole_coupling_size_MHz": 22.4, "highest_NQR_line_MHz": 11.2}, "Cl2": {"Vzz_1e21_V_per_m2": 10.7, "asymmetry": 0.2, "Vzz_axis": "towards a neighbouring Al", "isotope": "35Cl", "quadrupole_coupling_size_MHz": 21.1, "highest_NQR_line_MHz": 10.6}, "Cl3": {"Vzz_1e21_V_per_m2": 10.9, "asymmetry": 0.11, "Vzz_axis": "towards a neighbouring Al", "isotope": "35Cl", "quadrupole_coupling_size_MHz": 21.6, "highest_NQR_line_MHz": 10.8}}}, "structure": {"cell": {"a": 8.44, "b": 9.888, "c": 9.98, "alpha": 100.83, "beta": 114.31, "gamma": 98.54}, "sites": [["N", "2i", 0.0072, 0.4267, 0.1999], ["N", "2i", 0.2369, 0.494, 0.7987], ["H", "2i", 0.0111, 0.7387, 0.0498], ["H", "2i", 0.0673, 0.0208, 0.3912], ["H", "2i", 0.137, 0.2151, 0.7638], ["H", "2i", 0.1366, 0.4541, 0.2175], ["H", "2i", 0.1699, 0.7319, 0.6925], ["H", "2i", 0.1688, 0.9942, 0.1662], ["H", "2i", 0.288, 0.5878, 0.4509], ["H", "2i", 0.3061, 0.5911, 0.876], ["H", "2i", 0.333, 0.9854, 0.8119], ["H", "2i", 0.3341, 0.1173, 0.0489], ["H", "2i", 0.3817, 0.0417, 0.5739], ["H", "2i", 0.4916, 0.8237, 0.6013], ["Al", "2i", 0.387, 0.4113, 0.7333], ["C", "2i", -0.0006, 0.7929, 0.3186], ["C", "2i", 0.0605, 0.67, 0.334], ["C", "2i", 0.063, 0.4705, 0.7577], ["C", "2i", 0.0841, 0.72, 0.8665], ["C", "2i", 0.0815, 0.7937, -0.0017], ["C", "2i", 0.1149, 0.9259, 0.4045], ["C", "2i", 0.1728, 0.789, 0.7977], ["C", "2i", 0.1713, 0.9368, 0.0636], ["C", "2i", 0.2393, 0.6821, 0.4357], ["C", "2i", 0.2631, 0.9316, 0.8645], ["C", "2i", 0.2632, 0.0058, -0.0023], ["C", "2i", 0.2922, 0.9375, 0.5065], ["C", "2i", 0.354, 0.8157, 0.5218], ["Cl", "2i", 0.2577, 0.313, 0.4936], ["Cl", "2i", 0.3971, 0.4055, 0.2043], ["Cl", "2i", 0.4926, 0.2636, 0.8548]], "relaxed_in": "r²SCAN+rVV10", "starting_structure": "a measured one from the Crystallography Open Database"}, "ground_state": {"method": "r²SCAN+rVV10", "program": "dft", "energy_above_hull_meV_per_atom": 166, "magnetic_order": "none"}, "notes_on_the_results": {"notes": ["By Löwdin's projections, Cl1's p orbital along the axis of Vzz holds 1.71 electrons, and the two across it 1.91 each on average; Cl2's p orbital along the axis of Vzz holds 1.71 electrons, and the two across it 1.91 each on average; Cl3's p orbital along the axis of Vzz holds 1.71 electrons, and the two across it 1.90 each on average. These counts move charge from anions to cations, so they compare only between sites with like neighbours, and to about 0.03 electron. In our tests an imbalance of under 0.2 electron followed the gradient poorly.", "Where the asymmetry is near 1, Vzz's sign and axis say little."]}, "run_times": {"this_property": ["r²SCAN+rVV10 single point with electric field gradients (62 atoms, 60 k-points): 27 s on 16 vCPUs (AMD EPYC).", "r²SCAN+rVV10 single point (62 atoms, 60 k-points): 42 s on 16 vCPUs (AMD EPYC).", "Together these used 18 vCPU-minutes."]}}